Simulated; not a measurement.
{"formula": "K5Y2Si4O13F", "space_group": "P2_1/m", "property": "point defect", "of": {"defect": "F vacancy"}, "method": {"name": "DD-RSH-CAM supercell at one k-point, with the atoms held where r²SCAN left them after a search in PBEsol, and corrected for its size", "program": "VASP 6.6.1, with our DFT code for the band gap and the permittivities, and pydefect 0.10.1 for the correction", "known_error": "Seven anion vacancies' levels were 0.2 eV from measured ones on average."}, "notes": ["Charges from +1 to −1 were calculated, in a supercell of 100 atoms whose images lie 9.2 Å apart. There, at one mean-value k-point, away from Γ, VASP relaxed six defect structures with PBEsol, and then, with r²SCAN, the best at each charge that the defect held. A relaxation stops, often at its first step in the second functional, once it is predicted to gain under 4 meV more in the first or 8 meV in the second, and that gain is counted. One that runs out of steps may have up to 50 meV left. The size correction (after Kumagai and Oba) uses a static permittivity of 8.1 to 11.4 by axis.", "In our tests on nine oxides of Zn, Cd or main-group metals, DD-RSH-CAM's gap was always wider than the measured one, by 0.7 eV on average. So this gap may be too wide, and levels may lie nearer one edge or both than is given.", "The remaining notes are on the crystal's structure and ground state.", "The gap in r²SCAN is typically 20 to 30% too narrow, by our tests."], "caution": "Some of these results are doubtful; see the notes after them.", "structure": {"cell": {"a": 7.145, "b": 5.779, "c": 17.972, "beta": 92.45}, "sites": [["K", "2e", 0.0246, 0.25, 0.2502], ["K", "2e", 0.2932, 0.25, 0.6838], ["K", "2e", 0.2984, 0.25, 0.4949], ["K", "2e", 0.6284, 0.25, 0.8049], ["K", "2e", 0.7687, 0.25, 0.0107], ["Y", "2e", 0.0944, 0.25, 0.8691], ["Y", "2e", 0.8303, 0.25, 0.6099], ["Si", "2e", 0.2129, 0.25, 0.0766], ["Si", "2e", 0.4615, 0.25, 0.3261], ["Si", "2e", 0.5836, 0.25, 0.168], ["Si", "2e", 0.8362, 0.25, 0.4166], ["O", "2e", 0.1806, 0.25, 0.9865], ["O", "2e", 0.431, 0.25, 0.2343], ["O", "2e", 0.446, 0.25, 0.0917], ["O", "2e", 0.6891, 0.25, 0.3413], ["O", "2e", 0.7195, 0.25, 0.4921], ["O", "4f", 0.0441, 0.5161, 0.5929], ["O", "4f", 0.1268, 0.0179, 0.1126], ["O", "4f", 0.2931, 0.5173, 0.8283], ["O", "4f", 0.3739, 0.0146, 0.3558], ["F", "2e", 0.9592, 0.25, 0.742]], "relaxed_in": "r²SCAN", "starting_structure": "a calculated one from the Materials Project"}, "values": {"host_band_gap_eV": 8.64, "stable_charges": [1, 0, -1], "further_charges_may_be_stable": true, "transition_levels": [{"charges": "+1/0", "above_valence_band_eV": 5.85, "below_conduction_band_eV": 2.79}, {"charges": "0/-1", "above_valence_band_eV": 7.42, "below_conduction_band_eV": 1.21}]}, "ground_state": {"method": "r²SCAN", "program": "our DFT code", "energy_above_hull_meV_per_atom": 0, "magnetic_order": "none"}, "notes_on_the_results": {"notes": ["VASP then ran DD-RSH-CAM on three of the defect's structures and on the perfect cell, with the atoms held. Those are the states that were stable in r²SCAN or might become so, and the hybrid hasn't tested any other charge. The valence-band top is the perfect cell's highest level, moved by r²SCAN's step from its k-point to the true top, and the gap of 8.6 eV is DD-RSH-CAM's by our DFT code. DD-RSH-CAM's share of exact exchange falls from 100% at short range to 38% at long range, which is the inverse of the crystal's electronic permittivity, and is half way between at 0.3 Å.", "As the Fermi level rises through the gap, the defect's charge goes from +1 to 0, then −1. (+1/0) lies 5.85 eV above the valence-band top and 2.79 eV below the conduction-band bottom. (0/−1) lies 7.42 eV above the valence-band top and 1.21 eV below the conduction-band bottom.", "Counting from the valence-band top, the study from r²SCAN's energies, in HSE06's gap of 6.2 eV, has (+1/0) at 4.15 eV; (0/−1) at 5.66 eV. That puts (+1/0) 2.02 eV and (0/−1) 0.51 eV below HSE06's conduction-band bottom.", "At a charge of +1, its 2 nearest Y (at first 2.44 to 2.51 Å away) move about 0.25 Å outwards, and its 4 nearest K (at first 2.65 to 2.90 Å away) move about 0.15 Å outwards. At a charge of 0, with one unpaired electron and 86% of the atoms' spin on two Y and four K, its 2 nearest Y (at first 2.44 to 2.51 Å away) move about 0.1 Å outwards, and its 4 nearest K (at first 2.65 to 2.90 Å away) move about 0.05 Å outwards. At a charge of −1, its 2 nearest Y (at first 2.44 to 2.51 Å away) move by under 0.05 Å on average, and its 4 nearest K (at first 2.65 to 2.90 Å away) move about 0.05 Å outwards.", "The study in r²SCAN has these doubts, which the hybrid hasn't tested. With the Fermi level at the conduction-band bottom, O on F's site and a distant vacancy of O together cost 0.7 eV less, so there this vacancy may turn into such a pair."]}, "run_times": {"this_property": ["Our DFT code, r²SCAN DFPT permittivity and Born charges with their ground state (50 atoms, 12 k-points, further k-points of its own for the field's response): 31 s on 16 vCPUs (AMD EPYC).", "Our DFT code, RPA@r²SCAN dielectric matrix at one q-point with its ground state (50 atoms, 2 k-points, 3,093 empty bands, 100 eV screening cutoff): 8.0 min on 16 vCPUs (Intel Xeon).", "Our DFT code, DD-RSH-CAM single point (50 atoms, 8 k-points): 3.9 min on 32 vCPUs (Intel Xeon).", "Our DFT code, r²SCAN single point (50 atoms, 12 k-points): 25 s on 4 vCPUs (AMD EPYC).", "Our DFT code, HSE06 single point (50 atoms, 8 k-points): 61 s on 32 vCPUs (AMD EPYC).", "Our DFT code, r²SCAN single point with band energies (50 atoms, 24 k-points, bands at 4 k-points): 12 s on 16 vCPUs (AMD EPYC).", "Our DFT code, r²SCAN DFPT Γ-point phonons, permittivity and Born charges with their ground state (50 atoms, 12 k-points, further k-points of its own for the field's response): 2.6 min on 16 vCPUs (AMD EPYC).", "pydefect, finite-size charge corrections, 7 runs: 2 to 3 s each on 4 vCPUs, summing to 17 s.", "Its runs, timed or not, include those on the perfect crystal, and the semilocal search for the defect's structures."]}}